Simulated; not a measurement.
{"formula": "CsRb3Au2P2", "space_group": "Pm", "property": "relaxed structure and formation energy", "method": {"name": "r²SCAN+rVV10", "program": "dft"}, "notes": ["A learned potential took the relaxation's first steps, and DFT finished it. No distortion of lower symmetry was looked for, except any that an order of spins or orbitals brings, so the crystal may be unstable against one.", "The values with spin–orbit coupling rest on a further run, with no atom moved. All the others leave it out.", "The hull is built from a list of measured and predicted phases of these elements, in the same method. Most of those were relaxed by a learned potential and then loosely by DFT, which in a few left the potential's cell as it was.", "In our tests the cohesive energies of 22 transition metals missed by 0.4 eV per atom on average, and a compound carries its elements' errors in proportion.", "A label such as Rb1 counts that element's sites, in the structure's order.", "The formation energy is relative to bcc Cs, bcc Rb, fcc Au and black P (measured enthalpies usually start from red P or else from white P, which lies higher).", "Our list of phases has no other structure of this formula, so none was compared."], "caution": "Some of these results are doubtful; see the notes after them.", "structure": {"cell": {"a": 6.341, "b": 6.34, "c": 6.513, "beta": 107.67}, "sites": [["Cs", "1a", 0, 0, 0], ["Rb", "1a", 0.3481, 0, 0.6629], ["Rb", "1b", 0.0667, 0.5, 0.356], ["Rb", "1b", 0.7218, 0.5, 0.6927], ["Au", "2c", 0.5374, 0.2511, 0.1795], ["P", "1a", 0.7615, 0, 0.4272], ["P", "1b", 0.3054, 0.5, 0.9354]], "relaxed_in": "r²SCAN+rVV10", "before_relaxation": {"source": "a calculated one from the Open Quantum Materials Database", "space_group": "Pm", "cell": {"a": 6.487, "b": 6.759, "c": 6.493, "beta": 108.72}, "sites": [["Cs", "1a", 0, 0, 0], ["Rb", "1a", 0.3468, 0, 0.6575], ["Rb", "1b", 0.049, 0.5, 0.3619], ["Rb", "1b", 0.7034, 0.5, 0.7047], ["Au", "2c", 0.5277, 0.251, 0.1821], ["P", "1a", 0.7497, 0, 0.4167], ["P", "1b", 0.2971, 0.5, 0.9524]]}}, "values": {"formation_energy_eV_per_atom": -0.559, "energy_above_hull_meV_per_atom": 6, "cohesive_energy_eV_per_atom": 2.81, "band_gap_eV": 1.03, "gap_is_direct": true, "least_direct_gap_eV": 1.03, "density_g_per_cm3": 5.63, "volume_Å3_per_atom": 31.18, "magnetic_order": "none", "formation_energy_with_spin_orbit_eV_per_atom": -0.557, "band_gap_with_spin_orbit_eV": 0.97, "least_direct_gap_with_spin_orbit_eV": 0.97, "dimensions_of_bonding": 3, "is_polar": true, "nearest_neighbours_Å": {"Au–P": 2.4, "Rb–P": 3.42, "Cs–P": 3.55}, "neighbours": {"Cs": "4 P (1 at 3.55, 1 at 3.57 and 2 at 3.80 Å), 1 Rb at 3.55 Å and 4 Au (2 at 3.62 and 2 at 3.82 Å)", "Rb1": "4 P (1 at 3.42, 1 at 3.57 and 2 at 3.68 Å), 1 Cs at 3.55 Å and 2 Au at 3.58 Å [RbP₄, with angles of 89, 113, 119 and 130°]", "Rb2": "4 P (1 at 3.51, 1 at 3.61 and 2 at 3.82 Å), 1 Rb at 3.54 Å and 2 Au at 3.57 Å [RbP₄, with angles of 87, 112, 117 and 132°]", "Rb3": "4 P (1 at 3.46, 1 at 3.56 and 2 at 3.66 Å), 1 Rb at 3.54 Å and 2 Au at 3.56 Å [RbP₄, with angles of 90, 113, 120 and 129°]", "Au": "2 P at 2.40 Å (179° apart)", "P1 and P2": "2 Au at 2.40 Å (82 to 83° apart), 6 Rb at 3.42 to 3.82 Å and 2 Cs at 3.55 to 3.80 Å"}, "shortest_distances_of_other_pairs_Å": {"Au–Au": 3.16}, "lowest_mixture_of_other_formulas": [{"formula": "Rb2AuP", "space_group": "Cmcm", "share_of_atoms": 0.75, "formation_energy_eV_per_atom": -0.556, "structure_is_by_analogy": true}, {"formula": "Cs2AuP", "space_group": "Cmcm", "share_of_atoms": 0.25, "formation_energy_eV_per_atom": -0.59, "structure_is_by_analogy": true}], "energy_above_that_mixture_meV_per_atom": 6}, "notes_on_the_results": {"notes": ["No moments survive from a start with parallel spins.", "The band gap is direct, at Γ.", "At its size, the gap in r²SCAN+rVV10 is typically 20 to 40% too narrow, by our tests, and can be under half the real one."], "on_the_method": {"known_error": "On compounds with a large volume per atom in our tests, it missed measured formation enthalpies by 0.06 eV per atom and volumes by 1.7% on average. Its competing phases and elements may have used any of our builds. Put on one zero, their energies agreed within 0.13 meV per atom in nine of ten, but about one magnetic run in fifty ended in another state."}}, "run_times": {"relaxation_and_ground_state": ["The learned potential PET-MAD, first guess at the structure, which DFT may not use (8 atoms): 9 s on 4 vCPUs (AMD EPYC).", "r²SCAN+rVV10 single point, 3 runs (8 atoms): from 8 s (3×3×3 k-mesh) to 32 s (150 k-points) on 4 vCPUs (Intel Xeon), summing to 59 s.", "r²SCAN+rVV10 relaxation (8 atoms, 36 k-points, 5 steps): 10 s on 4 vCPUs (AMD EPYC).", "r²SCAN+rVV10 single point with band energies (8 atoms, 36 k-points, bands at 111 k-points): 5 s on 16 vCPUs (AMD EPYC).", "r²SCAN+rVV10 single point with band energies (8 atoms, 36 k-points, bands at 5 k-points): 10 s on 4 vCPUs (Intel Xeon).", "r²SCAN+rVV10+SOC single point with band energies (8 atoms, 3×3×3 k-mesh, bands at 11 k-points): 11 s on 16 vCPUs (Intel Xeon).", "Together these used 10 vCPU-minutes."]}}